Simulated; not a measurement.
{"formula": "Ag2Hf(PO4)2", "space_group": "P-3", "property": "band gap under pressure", "method": {"name": "r²SCAN, from cells of slightly less and more volume with the shape and atoms relaxed, at 0 K", "program": "dft", "known_error": "In our tests of r²SCAN on nine mostly stiff crystals without moments, the gap's dE/d ln V was on average 1.0 eV from the measured one and its dE/dP 7 meV per GPa, though a soft crystal's error per GPa can be many times that."}, "notes": ["The slopes leave out spin–orbit coupling, which can change them.", "The remaining notes are on the crystal's structure and ground state.", "r²SCAN puts Cu's and Ag's filled d levels too high, so such a compound's gap is typically 0.8 to 1.5 eV too narrow, and can close."], "values": {"gap_slope_with_pressure_meV_per_GPa": 23.2, "gap_slope_with_log_volume_eV": -1.62, "least_direct_gap_slope_with_log_volume_eV": -1.94, "hydrostatic_bulk_modulus_GPa": 69.9}, "structure": {"cell": {"a": 5.025, "c": 8.416}, "sites": [["Ag", "2d", "1/3", "2/3", 0.3482], ["Hf", "1a", 0, 0, 0], ["P", "2d", "1/3", "2/3", 0.7901], ["O", "2d", "1/3", "2/3", 0.6119], ["O", "6g", 0.0652, 0.3614, 0.8556]], "relaxed_in": "r²SCAN", "starting_structure": "a calculated one, made by putting other elements into a structure from the Materials Project or the Crystallography Open Database and relaxing it with the learned potential PET-OMat"}, "ground_state": {"method": "r²SCAN", "program": "dft", "energy_above_hull_meV_per_atom": 51, "band_gap_eV": 3.39, "band_gap_with_spin_orbit_eV": 3.33, "magnetic_order": "none"}, "notes_on_the_results": {"notes": ["With 2% less and more volume (steps of 0.02 in ln V), and the shape and atoms relaxed, the pressure changes by +1.45 and −1.35 GPa, which is a bulk modulus of 69.9 GPa. Each 1% of volume changes a by 0.50% and c by 0.00%.", "The r²SCAN gap changes by +30 meV when squeezed and by −34 meV when stretched, so dE/d ln V is −1.62 eV and dE/dP is 23.2 meV per GPa.", "The least direct gap changes by +37 meV when squeezed and by −40 meV when stretched, so its dE/d ln V is −1.94 eV and its dE/dP is 27.7 meV per GPa."]}, "run_times": {"this_property": ["r²SCAN relaxation in a fixed cell, 7 runs (13 atoms, 243 k-points): from 8 s to 16 s (both of those: 4 steps) on 16 vCPUs (AMD EPYC), summing to 78 s.", "r²SCAN single point with band energies, 3 runs (13 atoms, 75 k-points, bands at 49 k-points): 13 to 14 s each on 4 vCPUs (AMD EPYC), summing to 41 s.", "Together these used 24 vCPU-minutes."]}}